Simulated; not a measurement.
{"formula": "CuMoSbO6", "space_group": "P4_2nm", "property": "electric field gradients and quadrupole couplings", "method": {"name": "r²SCAN+U (U = 2.7 eV on Mo)", "program": "dft", "known_error": "In our tests on 74 crystals, none a known magnet or with a U, 83 quadrupole couplings lay typically 10% from the measured ones, but small ones can be far off, and in four salts with nearly degenerate d orbitals Fe's Mössbauer splittings were mostly 1.6 to 3 times too large."}, "notes": ["The gradients are for atoms at rest. Vzz is the tensor's principal value of largest size. A coupling is the size of eQVzz/h, for the isotope's tabulated quadrupole moment Q (Stone, IAEA, INDC(NDS)-0833, 2021). A site's number counts its element's sites in the structure's order.", "Spin–orbit coupling is left out, which can move the gradients at and beside Sb. In our tests it moved some heavy elements' by next to nothing, and Bi's in Bi₂Se₃ by over half.", "The gradients are those of the magnetic state, whose order, uneven filling of the orbitals or slight distortion can give a site a gradient or an asymmetry that the structure's symmetry forbids. Where it makes a site's atoms differ, the largest is given. An NQR line leaves out the hyperfine field of that order, which would split it.", "The remaining notes are on the crystal's structure and ground state.", "r²SCAN binds monovalent Cu in oxides too weakly against divalent Cu and the metal, by about 0.1 eV for each Cu atom in our test against measurement. So it makes Cu₂O unstable against CuO and Cu, though the real one is stable.", "The gap in r²SCAN+U may be too narrow, but a U on Mo or W can also open a gap in a crystal that is really a metal.", "r²SCAN+U can choose the wrong magnetic order, or give one to a crystal that really has none."], "caution": "Some of these results are doubtful; see the notes after them.", "structure": {"cell": {"a": 4.576, "c": 9.474}, "sites": [["Cu", "2a", 0, 0, 0], ["Mo", "2a", 0, 0, 0.3344], ["Sb", "2a", 0, 0, 0.6651], ["O", "4c", 0.1948, 0.1948, 0.4983], ["O", "4c", 0.1998, 0.1998, 0.1727], ["O", "4c", 0.2066, 0.2066, 0.8227]], "relaxed_in": "r²SCAN+U (U = 2.7 eV on Mo)", "starting_structure": "a calculated one from the Alexandria database"}, "values": {"sites": {"Cu": {"Vzz_1e21_V_per_m2": 20.8, "asymmetry": 0.17, "Vzz_axis": "at right angles to c (towards a neighbouring O)", "isotope": "63Cu", "quadrupole_coupling_size_MHz": 111, "highest_NQR_line_MHz": 55.7}, "Mo": {"Vzz_1e21_V_per_m2": -5.35, "asymmetry": 0.18, "isotope": "95Mo", "quadrupole_coupling_size_MHz": 2.85, "highest_NQR_line_MHz": 0.849}, "Sb": {"Vzz_1e21_V_per_m2": -10.5, "asymmetry": 0.61, "isotope": "121Sb", "quadrupole_coupling_size_MHz": 138, "highest_NQR_line_MHz": 38.8}, "O1": {"Vzz_1e21_V_per_m2": -7.66, "asymmetry": 0.65, "isotope": "17O", "quadrupole_coupling_size_MHz": 4.74, "highest_NQR_line_MHz": 1.33}, "O2": {"Vzz_1e21_V_per_m2": 8.89, "asymmetry": 0.85, "isotope": "17O", "quadrupole_coupling_size_MHz": 5.5, "highest_NQR_line_MHz": 1.49}, "O3": {"Vzz_1e21_V_per_m2": 5.93, "asymmetry": 0.99, "isotope": "17O", "quadrupole_coupling_size_MHz": 3.67, "highest_NQR_line_MHz": 0.974}}}, "ground_state": {"method": "r²SCAN+U", "program": "dft", "energy_above_hull_meV_per_atom": 13, "magnetic_order": "ferrimagnetic"}, "notes_on_the_results": {"notes": ["By Löwdin's projections, Cu's d orbitals hold 9.25 electrons, and dxy + dx²−y² − (dxz + dyz)/2 − dz² is +0.59, with z along the axis of Vzz. These counts move charge from anions to cations, so they compare only between sites with like neighbours, and to about 0.03 electron. A positive imbalance makes Vzz more positive, but uneven p orbitals, which aren't counted, often outweigh it.", "Where the asymmetry is near 1, Vzz's sign and axis say little.", "The remaining notes are on the crystal's structure and ground state.", "The electrons with a U may settle in several states, and this is the lowest that a search found in this cell."]}, "run_times": {"this_property": ["r²SCAN+U single point with electric field gradients (18 atoms, 200 k-points, spin-polarised): 2.0 min on 4 vCPUs (AMD EPYC).", "r²SCAN+U single point (18 atoms, 200 k-points, spin-polarised): 2.1 min on 4 vCPUs (AMD EPYC).", "Together these used 16 vCPU-minutes."]}}